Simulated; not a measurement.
{"film": "amorphous InGaZnO₄ of low density (5.24 g/cm³)", "defect": "one added H", "method": "Plane-wave PAW DFT in VASP 6.6.1, with the potentials In_d, Ga_d_GW, Zn, O and H, at 450 eV, in a periodic amorphous cell of about 72 metal atoms, made self-consistent at the one k-point (¼, ¼, ¼). Each run begins with a rough one in PBEsol, which in a charged cell gives a BRMIX warning, as it starts from neutral atoms. Every run is a single point at a structure that r²SCAN relaxed in our DFT code, in a cell that a learned potential had quenched. A defect's structure is a minimum from a search about one site. It needn't be the lowest there, nor its charge the stable one. The cell has one defect for about 100 O, and a uniform background cancels any charge. Its O are matched to the perfect film's by the least movement, which also names any vacant site, and a distance from the defect is from the nearest of that site and its H. The O K edge is the absorption of X-rays by one O's 1s electron, in the dipole approximation, as the mean of three polarisations. The cell is made self-consistent, without spin, with a whole 1s electron or half of one taken from that O and from the cell, in the meta-GGA r²SCAN or LAK. With that density held, the empty levels are found at four special k-points. A line's energy is its level, plus the cost in total energy of the whole hole in the same functional, plus one constant for each method, which puts crystalline ZnO's highest peak at 537.6 eV, the median of seven published spectra, which span 1.1 eV. Lines are Gaussians, 1 eV wide at half height, and there are no vibrations or excitations of a second electron. Everything is for 528 to 548 eV. The edge is where the cross-section first reaches 0.25 Mb, the mean energy is weighted by it, and a peak is a maximum that stands out by 3% of the highest. An initial-state shift is the depth of r²SCAN's 1s level with no hole, less the mean in the perfect cell. For that, the levels of the half of the atoms that lie furthest from the defect are aligned with the perfect cell's. The O is the hydroxyl's, or at a vacancy the one within 4 Å whose level the vacancy changes most, up or down. It's compared with the O at the same site of the perfect film. A film's spectrum would be the mean over all its O. The initial-state shifts aren't corrected for the charged defect's periodic images or background. In, Ga and Zn count as bonded to O within 2.65, 2.35 and 2.5 Å, and to H within 2.45, 2.2 and 2.25, and H to O within 1.3.", "film's_making": "The film is modelled by 8 cubic, periodic and stoichiometric cells of 168 atoms, with no surface and no hydrogen of their own. A learned potential cooled each from a melt, at 10 K/ps from 1,900 to 700 K, in a swollen box that it then released, which left it less dense, with wider voids. r²SCAN relaxed the cells to zero pressure, though a cube keeps a shear stress of about 1 GPa, and aged them: it put a vacancy (neutral, and +2) or a proton at each O, or a hydride beside each metal atom, relaxed, undid that and relaxed again, and kept any form that was over 0.04 eV lower with no O–O or metal–metal bond. A wider search can still find lower ones. A sputtered or ALD film isn't made so, and its structure may differ.", "known_errors": "At three sites in r²SCAN with a whole hole, a 3×3×3 mesh in place of the four k-points changed the cross-section by 1% on average, and moved the edge and peaks by at most 0.1 eV, though a faint peak can come or go. No larger cell was tried, and no second code has repeated a spectrum.", "lab_check": "Six measured peaks of crystalline β-Ga₂O₃, In₂O₃ and Mg(OH)₂ were compared with our nearest ones. On the scale that we had fixed beforehand, from the highest peaks of ZnO and MgO, r²SCAN's with a whole hole were 1.0 eV off on average, or 30% of the peaks' spacing, which misses our bar of 15%. That matched different peaks of MgO, so after seeing the spectra we set the scale here on ZnO alone. On it the miss is 0.5 eV (15%) with a whole hole in either functional, which is no fresh test. Half a hole does as well on the oxides, but gives no separate first peak in the hydroxide. The heights weren't checked, and we found no measured spectrum of a film like these or of a defect.", "series": "O K edges: added H atoms in amorphous InGaZnO₄ of low density (5.24 g/cm³)", "cell": {"name": "cell 3, site 140", "atoms_with_no_defect": "In24 Ga24 Zn24 O96", "side_Å": 13.47, "film's_density_g/cm³": 5.24}, "charge": "+1", "hydrogen_is": "a hydroxyl", "atoms_within_4_Å_of_the_defect_or_described_below,_by_their_numbers_in_this_cell,_xyz_in_Å": "H 168: 0.00 0.00 0.00; O 93: 0.86 -0.25 0.36; Zn 57: 0.48 0.10 2.36; Zn 70: 1.21 -2.15 0.02; O 132: -0.94 1.26 2.12; In 3: 2.22 1.52 -0.38; O 109: 0.69 2.15 -1.75; O 140: -0.44 -3.20 0.46; O 101: 1.71 2.55 1.32; O 141: -2.71 -1.25 1.72; Ga 34: -1.48 -2.58 1.81; O 111: 3.22 -0.11 -1.37; O 117: -0.21 -1.78 3.09; In 12: -0.56 3.17 1.58; O 105: 1.81 -2.71 -1.70; Zn 53: -2.57 0.64 2.80; In 21: 0.51 1.27 -3.63; O 138: 2.03 0.23 3.38", "about_this_form": ["A wider search in r²SCAN has since found a lower form at this site and charge."], "O": "atom 93", "is": "a hydroxyl's O", "neighbours_(and_how_many_O_each_metal_has)": "Zn at 1.95 Å (4 O), Zn at 2.07 Å (4 O), In at 2.35 Å (6 O); H at 0.969 Å", "from_the_defect_Å": 0.97, "in_the_perfect_film": "Zn at 1.86 Å (4 O), Zn at 1.91 Å (4 O), In at 2.11 Å (5 O)", "moved_from_there_Å": 0.73, "initial-state_shift_in_r²SCAN_eV": 1.33, "of_which_the_change_from_the_perfect_film_eV": 1.92, "absorption_in_the_perfect_film": {"cross-section_in_Mb_at_every_0.5_eV_from_528_eV": {"r²SCAN, whole hole": "0.00 0.00 0.00 0.00 0.01 0.04 0.10 0.22 0.39 0.56 0.69 0.83 0.90 0.83 0.78 0.83 0.91 0.96 0.88 0.69 0.60 0.56 0.50 0.46 0.42 0.40 0.41 0.40 0.37 0.35 0.33 0.32 0.33 0.37 0.39 0.38 0.39 0.40 0.42 0.48 0.48", "r²SCAN, half a hole": "0.00 0.00 0.00 0.01 0.04 0.08 0.15 0.26 0.37 0.47 0.62 0.83 0.87 0.81 0.82 0.89 1.01 1.11 1.10 0.99 0.87 0.76 0.67 0.60 0.55 0.53 0.51 0.47 0.45 0.43 0.41 0.39 0.42 0.42 0.41 0.42 0.43 0.44 0.50 0.52 0.49", "LAK, whole hole": "0.00 0.00 0.00 0.00 0.02 0.06 0.12 0.26 0.44 0.60 0.72 0.84 0.85 0.76 0.74 0.81 0.89 0.92 0.80 0.64 0.57 0.54 0.49 0.45 0.42 0.39 0.39 0.37 0.34 0.33 0.31 0.31 0.34 0.38 0.37 0.36 0.38 0.40 0.44 0.48 0.45"}, "peaks_in_eV_(and_Mb)": {"r²SCAN, whole hole": "533.9 (0.90), 536.5 (0.96)", "r²SCAN, half a hole": "533.8 (0.88), 536.7 (1.12)", "LAK, whole hole": "533.7 (0.87), 536.4 (0.92), 547.5 (0.48)"}, "edge_eV": {"r²SCAN, whole hole": 531.61, "r²SCAN, half a hole": 531.48, "LAK, whole hole": 531.47}, "mean_energy_eV": {"r²SCAN, whole hole": 538.51, "r²SCAN, half a hole": 538.69, "LAK, whole hole": 538.45}}, "absorption_with_the_defect": {"cross-section_in_Mb_at_every_0.5_eV_from_528_eV": {"r²SCAN, whole hole": "0.00 0.00 0.00 0.00 0.00 0.00 0.00 0.00 0.00 0.03 0.10 0.21 0.44 0.76 1.04 1.32 1.41 1.23 1.17 1.19 1.09 1.00 0.85 0.70 0.65 0.62 0.61 0.55 0.45 0.40 0.40 0.43 0.41 0.36 0.35 0.35 0.31 0.30 0.34 0.34 0.31", "r²SCAN, half a hole": "0.00 0.00 0.00 0.00 0.00 0.00 0.00 0.00 0.00 0.02 0.04 0.10 0.22 0.35 0.47 0.68 0.99 1.09 1.11 1.25 1.39 1.45 1.26 1.09 1.01 0.95 0.90 0.76 0.59 0.53 0.56 0.58 0.53 0.48 0.47 0.41 0.37 0.40 0.41 0.37 0.35", "LAK, whole hole": "0.00 0.00 0.00 0.00 0.00 0.00 0.00 0.00 0.01 0.07 0.21 0.34 0.57 0.85 1.04 1.17 1.15 1.08 1.11 1.12 1.09 1.02 0.84 0.65 0.61 0.60 0.62 0.56 0.46 0.41 0.42 0.43 0.39 0.34 0.33 0.33 0.31 0.30 0.32 0.31 0.29"}, "peaks_in_eV_(and_Mb)": {"r²SCAN, whole hole": "535.9 (1.42)", "r²SCAN, half a hole": "538.4 (1.46), 543.4 (0.58), 546.8 (0.42)", "LAK, whole hole": "535.6 (1.18), 537.2 (1.12)"}, "edge_eV": {"r²SCAN, whole hole": 533.62, "r²SCAN, half a hole": 534.12, "LAK, whole hole": 533.15}, "mean_energy_eV": {"r²SCAN, whole hole": 539.07, "r²SCAN, half a hole": 539.95, "LAK, whole hole": 538.99}}, "change_from_the_perfect_film_eV": {"edge": {"r²SCAN, whole hole": 2.01, "r²SCAN, half a hole": 2.65, "LAK, whole hole": 1.68}, "mean energy": {"r²SCAN, whole hole": 0.55, "r²SCAN, half a hole": 1.26, "LAK, whole hole": 0.53}}, "run_times": ["r²SCAN ground state, with core levels and field gradients, in VASP, 2 runs (168 to 169 atoms): 678 to 925 s each on 16 vCPUs (Intel Xeon).", "r²SCAN single point with a core hole, and its absorption at that density, in VASP, 2 runs (168 to 169 atoms): 2,403 to 3,011 s each on 16 vCPUs (AMD EPYC, Intel Xeon).", "r²SCAN single point with half a core hole, and its absorption at that density, in VASP, 2 runs (168 to 169 atoms): 2,952 to 3,106 s each on 16 vCPUs (AMD EPYC, Intel Xeon).", "LAK single point with a core hole, and its absorption at that density, in VASP, 2 runs (168 to 169 atoms): 1,942 to 2,746 s each on 16 vCPUs (AMD EPYC, Intel Xeon).", "LAK ground state, with core levels and field gradients, in VASP, 2 runs (168 to 169 atoms): 724 to 799 s each on 16 vCPUs (AMD EPYC)."]}